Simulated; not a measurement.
{"formula": "Na4PdGeO6", "space_group": "C2", "property": "orbital make-up of the electronic states", "method": {"name": "r²SCAN, with Löwdin's projections of the states", "program": "our DFT code", "known_error": "In our tests on 61 crystals, our DFT code and VASP agreed within 0.05 eV on a centre and 1 point on a share nine times in ten, but another choice of orbitals often changes a share by 10 to 60% of itself, and typically moves a centre by 0.1 eV, or by 0.3 for an early metal's d and 0.7 for a metal's p."}, "notes": ["Our DFT code projects the states on free atoms' orbitals, made orthogonal by Löwdin's method, and our own script averages over energy, so counts and shares are approximate.", "A shell's centre is the mean energy of the middle 80% of its filled states, over all its element's atoms, and its marks are the means around their 10% and 90% points. Its count includes its share of the bonds, so a formally empty shell has one too.", "What a shell has below the lowest energy that is counted, as in the 2s bands of N, O and F, is left out, so its count can be short.", "Energies are from the valence-band top, and states are counted down to −12 eV, or −17 for Ge 4s. A shell may have gaps between its marks, so its centre is a mean and needn't be a level. Weight in a distant band can pull a mark far out, and the centre too.", "The shares of the highest filled and the lowest empty state are means over any states that are degenerate with them. Those within 0.3 eV can differ, since a flatter band nearby can outweigh that state.", "The rest of the states lies in shells that aren't named, such as most elements' outer s, or in no orbital, as between the atoms. Most metals' empty p shells aren't projected on, so their neighbours' counts and shares take in part of that weight.", "The remaining notes are on the crystal's structure and ground state.", "In our tests on compounds of Rh, Ir, Pd, Pt or Au with oxygen or a halogen, the gap in r²SCAN was typically 30 to 50% narrower than HSE06's, which may itself be too wide."], "structure": {"cell": {"a": 5.287, "b": 9.158, "c": 5.61, "beta": 108.71}, "sites": [["Na", "2a", 0, 0, 0], ["Na", "2a", 0, 0.3156, 0], ["Na", "2a", 0, 0.6642, 0], ["Na", "2b", 0, 0.1587, 0.5], ["Pd", "2b", 0, 0.826, 0.5], ["Ge", "2b", 0, 0.4917, 0.5], ["O", "4c", 0.1987, 0.6514, 0.704], ["O", "4c", 0.2335, 0.477, 0.2966], ["O", "4c", 0.2436, 0.3482, 0.7041]], "relaxed_in": "r²SCAN", "starting_structure": "a calculated one from the Open Quantum Materials Database"}, "values": {"filled_shells": {"Pd 4d": {"electrons_per_atom": 8.0, "centre_eV": -3.32, "lower_mark_eV": -5.3, "upper_mark_eV": -0.4}, "Ge 4s": {"electrons_per_atom": 0.7, "centre_eV": -7.1, "lower_mark_eV": -7.4, "upper_mark_eV": -4.5}, "Ge 4p": {"electrons_per_atom": 0.9, "centre_eV": -4.2, "lower_mark_eV": -5.4, "upper_mark_eV": -2.0}, "O 2p": {"electrons_per_atom": 5.1, "centre_eV": -2.35, "lower_mark_eV": -5.2, "upper_mark_eV": -0.6}}, "shares_within_0.3_eV_of_the_valence_band_top_percent": {"O 2p": 69, "Pd 4d": 28, "the rest": 2}, "shares_within_0.3_eV_of_the_conduction_band_bottom_percent": {"O 2p": 49, "Pd 4d": 42, "Ge 4p": 2, "the rest": 8}, "shares_of_the_highest_filled_state_percent": {"O 2p": 73, "Pd 4d": 25, "the rest": 2}, "shares_of_the_lowest_empty_state_percent": {"O 2p": 46, "Pd 4d": 42, "Ge 4p": 2, "the rest": 9}}, "ground_state": {"method": "r²SCAN", "program": "our DFT code", "energy_above_hull_meV_per_atom": 19, "magnetic_order": "none"}, "run_times": {"this_property": ["Our DFT code, r²SCAN single point with density of states (12 atoms, 180 k-points, 1,859-point k-mesh for the density of states): 51 s on 16 vCPUs (Intel Xeon)."]}}